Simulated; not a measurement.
{"formula": "HoNi10Si2", "space_group": "P4/nmm", "property": "optical response and colour of a metal", "method": {"name": "r²SCAN", "program": "our DFT code", "known_error": "In our tests on 21 metals, its reflectance near 633 nm missed the measured one by 4 percentage points in the median, but by 19 to 28 in copper, TiN and AuAl₂, and in an earlier test by 38 in VN."}, "notes": ["The spectrum is that of independent particles, without local fields or spin–orbit coupling. The free electrons' damping isn't calculated, but taken as 0.1 eV. The transitions between bands are smeared by 0.1 eV, and their lifetimes, which would smooth peaks and dips, are left out.", "A reflectance is a flat surface's at normal incidence, and the colour is that of its mirror reflection in daylight. They and ε are means over polarisations. The film is free-standing and has that mean ε, and the sunlight is AM1.5G. The sphere is far smaller than the wavelength, and a value for a range is a mean over photon energy.", "These are the figures of the magnetic order that is given, and can change much with that order. The plasma energy and colour can be far off if the moments are false. The 4f electrons of Ho are held in the core, so every transition from or to them is missing.", "The lowest plasmon is taken as the first energy at which ε₁ rises through zero with an ε₂ under 2, or under 5 if that zero is sharp. The strongest peak of energy loss can lie far higher. Over 8 eV ε₁ often grazes zero, so the plasmon can be many eV wide, and another zero could have counted. Its energy hasn't been tested against measurement.", "The remaining notes are on the crystal's structure and ground state.", "Ho is calculated as trivalent, with its 4f electrons held in the core, so their moment and levels are left out. Its PAW file is pslibrary's, regenerated with an added f projector that was set by agreement with VASP."], "caution": "The crystal's structure or ground state is in some doubt; see the notes after the results.", "structure": {"origin_choice": 2, "cell": {"a": 8.085, "c": 4.625}, "sites": [["Ho", "2c", 0.25, 0.25, 0.2197], ["Ni", "4d", 0, 0, 0], ["Ni", "8i", 0.25, 0.0256, 0.7285], ["Ni", "8i", 0.25, 0.6034, 0.2381], ["Si", "4e", 0, 0, 0.5]], "relaxed_in": "r²SCAN", "starting_structure": "a measured one from the Crystallography Open Database"}, "values": {"unscreened_plasma_energy_of_free_electrons_eV": 2.57, "least_unscreened_plasma_energy_over_polarisations_eV": 2.25, "polarisation_of_plasmon_and_onset": "across c", "lowest_plasmon_eV": 15.83, "interband_onset_eV": null, "reflectance_percent": {"450 nm": 59, "550 nm": 61, "633 nm": 61, "650 nm": 61}, "permittivity_at_633_nm": {"ε1": -5.5, "ε2": 23}, "interband_ε2": {"0.5 eV": 91, "0.75 eV": 66, "1 eV": 46, "1.25 eV": 35, "1.5 eV": 29, "2 eV": 23, "3 eV": 12, "5 eV": 5.9}, "plasmonic_quality_−ε1/ε2_at_633_nm": 0.24, "colour_CIELAB": {"L*": 82, "a*": 0, "b*": 1, "C*": 1}, "sunlight_absorbed_by_an_opaque_piece_percent": 36, "daylight_through_a_10_nm_film_percent": 20, "width_of_hyperbolic_range_eV": 0.0, "absorption_of_a_small_sphere_in_water_um2_per_um3": {"400 to 700 nm": 15, "700 to 1350 nm": 4.4}, "mean_interband_ε2_from_800_to_2500_nm": 50}, "ground_state": {"method": "r²SCAN", "program": "our DFT code", "energy_above_hull_meV_per_atom": 11, "magnetic_order_without_4f_moments": "antiferromagnetic", "kind_of_order_is_decided_in_this_method": false}, "notes_on_the_results": {"notes": ["The free electrons' plasma energy is 2.57 eV (2.7 across c and 2.2 along c). The plasmon is given for light polarised across c, where the crystal conducts best. That polarisation's ε₁ first rises through zero at 6.26 eV, but with an ε₂ of 4.6 that is too damped to count as a plasmon. With such a loss a zero counts only if its width is under a fifth of its energy, and this one's width is 5.51 eV. The lowest zero that is sharp, or has little loss, is the plasmon at 15.83 eV.", "For light polarised across c, the ε₂ of the transitions between bands is already over 1 at 0.3 eV, the lowest energy that is looked at, so no onset is given. A clear window, in which it stays under 1 just above the plasmon, is looked for only where the plasmon lies under 5 eV.", "At 633 nm, depending on the polarisation, it reflects 60% across c and 63% along c, a contrast of 3 points.", "The absorption of a small sphere of it in water has no strong, clear peak between 0.5 and 5 eV, but rises to 78 μm² per μm³ by 5 eV. The sphere's plasmon needs ε₁ near −3.5 and a small ε₂.", "From 6.26 eV to 6.95 eV, ε₁ is negative for one polarisation and positive for another, and that is the widest of several such stretches. But to count as hyperbolic it has to be larger in size than ε₂ in both, and no such range is 0.05 eV wide. Within that stretch it comes nearest at 6.72 eV, where ε is 0.42 + 4.6i across c and −0.53 + 4.3i along c.", "The remaining notes are on the crystal's structure and ground state.", "The magnetic order is undecided, since the lowest states are too close to rank with confidence. Only some starts reach its moments, and DFT often gives such a metal moments that the real one lacks, so this one's may not be real. In the real crystal, ordered 4f spins can induce such weak moments, and set their order."]}, "run_times": {"this_property": ["Our DFT code, r²SCAN single point with independent-particle optics (26 atoms, 300 k-points, 150-point k-mesh for the optics, 409 bands, k·p interpolation between the k-points, spin-polarised): 6.5 min on 16 vCPUs (Intel Xeon)."]}}